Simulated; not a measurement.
{"formula": "Y4RuSn", "space_group": "C2/c", "property": "plasma frequency and Fermi velocity", "method": {"name": "r²SCAN", "program": "The DFT code and BoltzTraP2 26.3.1", "known_error": "In our tests on 28 metals, its plasma frequencies missed the measured ones by 13% in the median and were mostly too high, most of all in the magnets Fe and FeSn, at 1.7 and 2.6 times the measured."}, "notes": ["BoltzTraP2 interpolated the bands from 1433 irreducible k-points. The sums over the Fermi surface are at 300 K, without spin–orbit coupling. The plasma frequency is Drude's, unscreened. All electrons are taken to have one mean free path λ, which isn't calculated. Correlations that make electrons heavier are left out.", "These are the figures of the magnetic order that is given, and can change much with that order."], "caution": "The crystal's structure or ground state is in some doubt; see the notes after the results.", "values": {"plasma_frequency_eV": 1.83, "rms_fermi_velocity_1e5_m_per_s": 2.18, "resistivity_times_mean_free_path_1e-16_ohm_m2": 34.4, "lowest_plasma_frequency_eV": 1.4, "highest_plasma_frequency_eV": 2.3, "resistivity_times_mean_free_path_along_best_axis_1e-16_ohm_m2": 22.4, "resistivity_times_mean_free_path_along_worst_axis_1e-16_ohm_m2": 53.5, "spin_polarisation_of_current_percent": -7}, "structure": {"cell": {"a": 9.002, "b": 13.468, "c": 6.214, "beta": 116.83}, "sites": [["Y", "8f", 0.112, 0.1705, 0.0724], ["Y", "8f", 0.2196, 0.4323, 0.3285], ["Ru", "4e", 0, 1.0001, 0.25], ["Sn", "4e", 0, 0.6296, 0.25]], "relaxed_in": "r²SCAN", "starting_structure": "a calculated one from the Alexandria database"}, "ground_state": {"method": "r²SCAN", "program": "dft", "energy_above_hull_meV_per_atom": 58, "magnetic_order": "ferromagnetic", "kind_of_order_is_decided_in_this_method": false}, "notes_on_the_results": {"notes": ["The plasma frequency is 2.30 eV at 8° from [10−1], 1.66 at 15° from [101] and 1.40 along b, with a root mean square of 1.83.", "The resistivity times λ is 22.4 × 10⁻¹⁶ Ω m² at 10° from [10−1], 41.7 at 13° from [101] and 53.5 along b, with a harmonic mean of 34.4.", "The mean plasma frequency is 1.24 eV for the majority spin and 1.34 eV for the minority spin, which add in squares. In these sums the two spins have 0.42 and 0.33 states per eV and atom, with root-mean-square velocities of 2.00 and 2.39 × 10⁵ m/s. With one relaxation time, the current's spin polarisation is 7%, in favour of the minority spin.", "The remaining notes are on the crystal's structure and ground state.", "DFT often gives a metal weak moments that the real one lacks, so this one's may not be real."]}, "run_times": {"this_property": ["r²SCAN single point with band energies, 8 runs (12 atoms, 288 k-points, spin-polarised): from 67 s (bands at 74 k-points) to 1.9 min (bands at 717 k-points) on 16 vCPUs (AMD EPYC), summing to 13 min.", "BoltzTraP2, band interpolation and Boltzmann transport, 4 runs (12 atoms): from 4 s (16 bands, 74 irreducible k-points) to 11 s (18 bands, 1,433 irreducible k-points) on 4 vCPUs (Intel Xeon), summing to 24 s.", "Together these used 3.4 vCPU-hours."]}}